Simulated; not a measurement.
{"formula": "MnSb4S7", "space_group": "C2/m", "property": "band gap and magnetic moments under pressure", "method": {"name": "r²SCAN+rVV10, from cells of slightly less and more volume with the shape and atoms relaxed, at 0 K", "program": "dft", "known_error": "In our tests of r²SCAN on nine mostly stiff crystals without moments, the gap's dE/d ln V was on average 1.0 eV from the measured one and its dE/dP 7 meV per GPa, though a soft crystal's error per GPa can be many times that, and those tests say nothing of a magnet's slopes."}, "notes": ["Its molecules, chains or layers are only weakly bound to one another, so the modulus, and any slope per GPa, is rough.", "The slopes leave out spin–orbit coupling, which can change them.", "The remaining notes are on the crystal's structure and ground state.", "A non-collinear magnetic order, of which none was calculated, may be lower.", "Without a U, the gap in r²SCAN+rVV10 of a compound with moments on an open d shell can be several times too narrow.", "With spin–orbit coupling a gap in r²SCAN+rVV10 is usually too narrow, so it needn't be nearer the real one than the gap without.", "r²SCAN+rVV10 can choose the wrong magnetic order, or give one to a crystal that really has none."], "caution": "Some of these results are doubtful; see the notes after them.", "values": {"gap_slope_with_pressure_meV_per_GPa": -24.0, "gap_slope_with_log_volume_eV": 0.71, "least_direct_gap_slope_with_log_volume_eV": 1.71, "log_moment_slope_with_log_volume": 0.03, "hydrostatic_bulk_modulus_GPa": 29.6}, "structure": {"cell": {"a": 12.664, "b": 3.867, "c": 11.954, "beta": 104.56}, "sites": [["Mn", "2a", 0, 0, 0], ["Sb", "4i", 0.1232, 0, 0.4339], ["Sb", "4i", 0.3255, 0, 0.1546], ["S", "2d", 0, 0.5, 0.5], ["S", "4i", 0.0314, 0, 0.8047], ["S", "4i", 0.2545, 0, 0.6334], ["S", "4i", 0.3513, 0, 0.9545]], "relaxed_in": "r²SCAN+rVV10", "starting_structure": "a calculated one, made by putting other elements into a structure from the Materials Project or the Crystallography Open Database and relaxing it with the learned potential PET-OMat"}, "ground_state": {"method": "r²SCAN+rVV10", "program": "dft", "energy_above_hull_meV_per_atom": 21, "band_gap_eV": 0.78, "band_gap_with_spin_orbit_eV": 0.66, "magnetic_order": "antiferromagnetic"}, "notes_on_the_results": {"notes": ["With 2% less and more volume (steps of 0.02 in ln V), and the shape and atoms relaxed, in the same magnetic order, the pressure changes by +0.65 and −0.53 GPa, which is a bulk modulus of 29.6 GPa. Each 1% of volume changes a by 0.22%, b by 0.11% and c by 0.62%, and the angles too.", "The r²SCAN+rVV10 gap changes by −16 meV when squeezed and by +13 meV when stretched, so dE/d ln V is 0.71 eV and dE/dP is −24.0 meV per GPa.", "The least direct gap changes by −39 meV when squeezed and by +29 meV when stretched, so its dE/d ln V is 1.71 eV and its dE/dP is −57.7 meV per GPa.", "The integral of the spin density's size, which is 0.41 μB per atom, changes by −0.06% when squeezed and by +0.05% when stretched, so d ln m/d ln V is 0.03.", "A slope of under 1 eV in the volume is within the method's error, so even its sign is unsure."]}, "run_times": {"this_property": ["r²SCAN+rVV10 relaxation in a fixed cell, 11 runs (24 atoms, 80 k-points, spin-polarised): from 30 s (1 step) to 1.9 min (6 steps) on 16 vCPUs, summing to 14 min.", "r²SCAN+rVV10 single point with band energies, 3 runs (24 atoms, 80 k-points, bands at 38 k-points, spin-polarised): 35 to 50 s each on 16 vCPUs (AMD EPYC), summing to 2.1 min.", "Together these used 4.2 vCPU-hours."]}}